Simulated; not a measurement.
{"formula": "Ca2LaAg3", "space_group": "Cmmm", "property": "Bader charges", "method": {"name": "r²SCAN, with Bader's analysis of the density", "program": "our DFT code", "known_error": "In our tests on over 100 crystals, our DFT code's and VASP's mean charges of an element differed by 0.01 e in the median, and by about 0.3 e at most, in perchlorates, where our DFT code's match a calculation with all the electrons."}, "notes": ["A Bader charge is not an oxidation state: in a salt it's usually smaller, and in an alloy it also counts how the atoms share the space.", "Our own script averages the atoms' charges, and gives any maximum of the density on a bond between two like atoms of a non-metal or metalloid to those atoms.", "Electrons between the atoms, as in an electride, count as an atom's unless the density has a maximum there."], "structure": {"cell": {"a": 5.308, "b": 15.863, "c": 3.691}, "sites": [["Ca", "4i", 0, 0.3313, 0], ["La", "2a", 0, 0, 0], ["Ag", "2c", 0.5, 0, 0.5], ["Ag", "4j", 0, 0.1675, 0.5]], "relaxed_in": "r²SCAN", "starting_structure": "a calculated one from the Alexandria database"}, "values": {"mean_charges_e": {"Ca": 1.34, "La": 1.27, "Ag": -1.32}, "mean_basin_volumes_Å3": {"Ca": 15.2, "La": 24.7, "Ag": 33.4}}, "ground_state": {"method": "r²SCAN", "program": "our DFT code", "energy_above_hull_meV_per_atom": 25, "magnetic_order": "none"}, "run_times": {"this_property": ["Our DFT code, r²SCAN single point with Bader charges (6 atoms, 560 k-points): 23 s on 4 vCPUs (Intel Xeon)."]}}